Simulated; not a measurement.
{"formula": "Sr2Sn(OH)8", "space_group": "P2_1/c", "property": "lattice thermal conductivity", "of": {"temperature_K": 600}, "method": {"name": "the phonons' Boltzmann equation with three-phonon, four-phonon and isotope scattering, and wave-like tunnelling between branches, on forces from r²SCAN", "program": "The DFT code, phono3py 4.13 and FourPhonon 1.3, with our own scripts for the force constants", "known_error": "In our tests near 300 K, some in PBEsol, crystals that were too anharmonic for this method or had imaginary modes came out at 0.3 to 4 times the measured value."}, "notes": ["An element's sites are numbered in the order in which the structure lists them.", "Wavevectors q are in the reciprocal axes of the conventional cell.", "The values leave out spin–orbit coupling.", "The remaining notes are on the crystal's structure and ground state.", "The gap in r²SCAN is typically 20 to 30% too narrow, by our tests."], "caution": "Some of these results are doubtful; see the notes after them.", "values": {"conductivity_W_per_m_K": null}, "structure": {"cell": {"a": 5.998, "b": 11.065, "c": 6.102, "beta": 112.88}, "sites": [["Sr", "4e", 0.2738, 0.1294, 0.6044], ["Sn", "2a", 0, 0, 0], ["O", "4e", 0.0159, 0.1723, 0.8702], ["O", "4e", 0.1175, 0.5605, 0.2442], ["O", "4e", 0.3524, 0.0268, 0.2402], ["O", "4e", 0.4435, 0.7267, 0.4706], ["H", "4e", 0.144, 0.6997, 0.7365], ["H", "4e", 0.2397, 0.6241, 0.3257], ["H", "4e", 0.3624, 0.7416, 0.0673], ["H", "4e", 0.4231, 0.0858, 0.1686]], "relaxed_in": "r²SCAN", "starting_structure": "a measured one from the Crystallography Open Database"}, "ground_state": {"method": "r²SCAN", "program": "dft", "energy_above_hull_meV_per_atom": 0, "magnetic_order": "none"}, "notes_on_the_results": {"notes": ["The conductivity isn't settled, since the calculation gives its phonons a mean width of 55.0% of their frequencies, counting none as over 100%, which is too wide for the method, whose limit is 8%. That width may be the method's error, since the crystal has stiff bonds, with phonons up to 3763 cm⁻¹, and where such bonds swing, as in a molecular ion, this method can overstate four-phonon scattering. Without four-phonon scattering, whose calculated rates are unsure once they are so high, the mean width would be 7.6%. The fitted force constants give no imaginary phonon.", "The solution itself came to 1.74 W/(m K), as a mean over directions. That and the figures below may be far off, and count as no values. In our tests, crystals that were too anharmonic mostly came out at 0.4 to 0.9 times their measured conductivities, but CuI at 4 times. The force constants were fitted to the forces in 70 randomly displaced supercells, with Born charges found by perturbation theory with r²SCAN.", "By direction, the solution came to 2.08 W/(m K) along a, 1.49 along b and 1.94 along c, and its principal values are 1.47, 1.49 and 2.25. The lowest lies 28° from the normal to a and b.", "The heat capacity is 3.20 MJ/(m³ K). In displacements as large as classical thermal motion's, the cubic forces are 27% of the harmonic ones. The strongest bonds set that figure, which says little of a loosely held atom. Over all the modes, most of which carry little heat, the phonons' widths are on average 55.0% of their frequencies, and would be 7.6% without four-phonon scattering. Four-phonon collisions make 48% of the scattering of those that carry the heat.", "Half of the heat is carried by phonons below 44 cm⁻¹, and nine tenths below 85, in a spectrum that reaches 3763 and whose widest gap runs from 1243 to 3024. Half is carried by free paths of over 6.7 nm, in modes that hold 0.38% of the heat capacity. Half is carried by phonons that are faster than 2.7 km/s, and half by those that live longer than 1.6 ps. These medians follow whichever modes still carry the heat, so more scattering can raise them.", "By frequency, 34% of the heat is carried below 40 cm⁻¹, and from there, in steps of 20 cm⁻¹, the shares are 35, 19, 5, 1 and 2%, with 4% above 140. By branch, counted from the lowest at each wavevector, the first 6 carry 27, 31, 20, 4, 9 and 1%, and the other 108 together 8%.", "These are the 8 modes with the largest shares of the heat on this mesh of 147 wavevectors, each with its number of equivalent wavevectors, its frequency, speed and lifetime, and their joint share: branch 3 at q = (0, 0, 1/7), ×2, 44 cm⁻¹, 5.0 km/s, 3.2 ps, 5.3%; branch 3 at q = (1/7, 0, 0), ×2, 43 cm⁻¹, 4.7 km/s, 3.3 ps, 4.9%; branch 1 at q = (0, 1/3, 0), ×2, 29 cm⁻¹, 2.8 km/s, 4.9 ps, 3.6%; branch 2 at q = (1/7, 0, 0), ×2, 26 cm⁻¹, 2.9 km/s, 5.9 ps, 3.3%; branch 3 at q = (0, 1/3, 0), ×2, 50 cm⁻¹, 4.5 km/s, 1.6 ps, 3.0%; branch 2 at q = (1/7, 1/3, −1/7), ×4, 41 cm⁻¹, 2.8 km/s, 2.7 ps, 2.9%; branch 1 at q = (0, 1/3, 1/7), ×4, 36 cm⁻¹, 2.6 km/s, 3.1 ps, 2.9%; branch 2 at q = (1/7, 1/3, 0), ×4, 39 cm⁻¹, 2.8 km/s, 2.6 ps, 2.8%. The modes nearest Γ also stand for the longer waves that the mesh misses, so their shares, and those of the lowest frequencies, depend on the mesh. The four-phonon rates are sampled at random, so the lifetime and share of a mode that is scattered mostly that way can be far off.", "It would be 27% higher without four-phonon scattering, the same with one isotope of each element, and the same by relaxation times. Tunnelling between modes gives 79% of it, or 1.4 W/(m K), which is left out of the shares of the heat above. Our own correction for the longest sound waves, which phono3py's mesh samples poorly, gives 5% of the conductivity. In grains of 100 nm, whose walls scatter every phonon, it is 1.71 W/(m K), or 98% as much. That includes 1.4 W/(m K) of tunnelling, which was calculated again with the walls' scattering added to the modes' widths. Of the heat in those grains, tunnelling aside, half is carried below 45 cm⁻¹ and nine tenths below 87, and the lowest three branches carry 77%. With tunnelling, the conductivity within such a grain is 2.05 W/(m K) along a, 1.47 along b and 1.91 along c. Tunnelling isn't calculated again for the mean values without four-phonon scattering and with one isotope of each element, but is held at 1.4 W/(m K).", "By the fitted force constants, the lowest optical mode at Γ is 67 cm⁻¹, moving the atoms mostly along a, with 45% of its kinetic energy on Sn, 28% on O (11% on O3 and 10% on O2) and 25% on Sr; and the lowest mode of the waves that double the cell, at q = (0, 1/2, 0), is 42 cm⁻¹, moving the atoms mostly along a, with 38% of its kinetic energy on Sr, 31% on Sn and 29% on O. A mode can be low because its atoms are heavy, so these shares needn't show which atom is held most loosely.", "At 600 K its phonons are strongly damped. Heat then also shifts their frequencies, which is left out, and can change the value by a third or more. The widths and the four-phonon share may be too high, and the conductivity too low, since the crystal has stiff bonds, with phonons up to 3763 cm⁻¹, and where such bonds swing, as in a molecular ion, this method can overstate four-phonon scattering. Hydrogen's zero-point motion is large, and its effect on the force constants is left out. In our test, r²SCAN gave LiH 1.5 times its measured conductivity, and NaH 3 times a pressed pellet's.", "A separate calculation of its harmonic spectrum, by frozen waves, found no imaginary mode at its own wavevectors.", "The remaining notes are on the crystal's structure and ground state.", "Learned potentials relaxed some other structures of this formula and put them higher, and DFT didn't calculate them, so one may still be lower."]}, "run_times": {"this_property": ["Drawing of randomly displaced supercells: 4 s on 4 vCPUs (AMD EPYC).", "r²SCAN single point, 74 runs: from 7 s (114 atoms, 2 k-points) to 25 s (152 atoms, 4 k-points) on 16 vCPUs (AMD EPYC), summing to 17 min.", "r²SCAN DFPT permittivity and Born charges with their ground state (38 atoms, 24 k-points, further k-points of its own for the field's response): 29 s on 16 vCPUs (AMD EPYC).", "phono3py and FourPhonon, phonon Boltzmann transport with three-phonon scattering and randomly sampled four-phonon processes, after a fit of force constants to given forces (38 atoms, 147 three-phonon q-points): 15 min on 16 vCPUs (Intel Xeon).", "Together these used 8.6 vCPU-hours."]}}